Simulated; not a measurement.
{"formula": "La6Ge2SeS3", "space_group": "C2/m", "property": "optical response and colour of a metal", "method": {"name": "r²SCAN+rVV10", "program": "dft", "known_error": "In our tests on 21 metals, its reflectance near 633 nm missed the measured one by 4 percentage points in the median, but by 19 to 28 in copper, TiN and AuAl₂, and in an earlier test by 38 in VN."}, "notes": ["The spectrum is that of independent particles, without local fields or spin–orbit coupling. The free electrons' damping isn't calculated, but taken as 0.1 eV. The transitions between bands are smeared by 0.1 eV, and their lifetimes, which would smooth peaks and dips, are left out.", "A reflectance is a flat surface's at normal incidence, and the colour is that of its mirror reflection in daylight. They and ε are means over polarisations. The film is free-standing and has that mean ε, and the sunlight is AM1.5G. The sphere is far smaller than the wavelength, and a value for a range is a mean over photon energy.", "r²SCAN+rVV10 misplaces the f levels of La, so the transitions from or to them are unreliable.", "The lowest plasmon is taken as the first energy at which ε₁ rises through zero with an ε₂ under 2, or under 5 if that zero is sharp. The strongest peak of energy loss can lie far higher. Over 8 eV ε₁ often grazes zero, so the plasmon can be many eV wide, and another zero could have counted. Its energy hasn't been tested against measurement."], "structure": {"cell": {"a": 18.586, "b": 4.296, "c": 8.525, "beta": 102.57}, "sites": [["La", "4i", 0.1668, 0, 0.5835], ["La", "4i", 0.1692, 0, 0.0858], ["La", "4i", 0.499, 0, 0.7419], ["Ge", "4i", 0.3353, 0, 0.6705], ["Se", "2a", 0, 0, 0], ["S", "2c", 0, 0, 0.5], ["S", "4i", 0.3346, 0, 0.1656]], "relaxed_in": "r²SCAN+rVV10", "starting_structure": "a calculated one from the Alexandria database"}, "values": {"unscreened_plasma_energy_of_free_electrons_eV": 3.26, "polarisation_of_plasmon_and_onset": "none, as they are those of the mean ε", "lowest_plasmon_eV": 11.83, "interband_onset_eV": null, "reflectance_percent": {"450 nm": 28, "550 nm": 27, "633 nm": 31, "650 nm": 31}, "permittivity_at_633_nm": {"ε1": 3.4, "ε2": 7.3}, "interband_ε2": {"0.5 eV": 7.9, "0.75 eV": 4.5, "1 eV": 5.9, "1.25 eV": 9.1, "1.5 eV": 9.0, "2 eV": 7.1, "3 eV": 6.0, "5 eV": 6.5}, "colour_CIELAB": {"L*": 60, "a*": 4, "b*": 1, "C*": 4}, "sunlight_absorbed_by_an_opaque_piece_percent": 64, "daylight_through_a_10_nm_film_percent": 53, "width_of_hyperbolic_range_eV": 0.0, "absorption_of_a_small_sphere_in_water_um2_per_um3": {"400 to 700 nm": 17, "700 to 1350 nm": 11}, "mean_interband_ε2_from_800_to_2500_nm": 7.0}, "ground_state": {"method": "r²SCAN+rVV10", "program": "dft", "energy_above_hull_meV_per_atom": 24, "magnetic_order": "none"}, "notes_on_the_results": {"notes": ["The mean ε₁ first rises through zero at 0.94 eV, but with an ε₂ of 6.5 that is too damped to count as a plasmon. The lowest zero that is sharp, or has little loss, is the plasmon at 11.83 eV.", "Up to 8 eV, the mean ε₂ of the transitions between bands has local peaks of 9.2 at 1.4 eV and 8.2 at 5.5 eV. It is already over 1 at 0.3 eV, the lowest energy that is looked at, so no onset is given. A clear window, in which it stays under 1 just above the plasmon, is looked for only where the plasmon lies under 5 eV.", "Between 0.5 and 5 eV, a small sphere of it in water absorbs with its most prominent peak at 0.87 eV, where its cross-section for each volume is 15 μm² per μm³ and ε is −3.2 + 4.7i for the polarisation that absorbs most. By 5 eV that cross-section has risen further, to 33. The sphere's plasmon needs ε₁ near −3.5 and a small ε₂.", "From 7.09 eV to 7.31 eV, ε₁ is negative for one polarisation and positive for another, and that is the widest of several such stretches. But to count as hyperbolic it has to be larger in size than ε₂ in both, and no such range is 0.05 eV wide. Within that stretch it comes nearest at 7.21 eV, where ε is −0.47 + 6.9i along b and 0.46 + 7.2i at 34° from a."]}, "run_times": {"this_property": ["r²SCAN+rVV10 single point with independent-particle optics (12 atoms, 200 k-points, 100-point k-mesh for the optics, 228 bands, k·p interpolation between the k-points): 87 s on 16 vCPUs (AMD EPYC)."]}}